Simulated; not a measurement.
{"material": "β-Ga₂O₃/β-Al₁.₂₅In₀.₅Ga₀.₂₅O₃ on β-Al₁.₂₅In₀.₅Ga₀.₂₅O₃(−201)", "family": "junctions of β-Ga₂O₃'s alloys", "design": {"substrate": "beta-Al1.25In0.5Ga0.25O3", "face": "-201", "first": "beta-Ga2O3", "second": "beta-Al1.25In0.5Ga0.25O3"}, "junction": "β-Ga₂O₃/β-Al₁.₂₅In₀.₅Ga₀.₂₅O₃ on β-Al₁.₂₅In₀.₅Ga₀.₂₅O₃(−201)", "structure": "β-gallia", "substrate": "β-Al₁.₂₅In₀.₅Ga₀.₂₅O₃", "face": "(−201)", "method": {"program": "dft", "version": "0.2.0 for most permittivities and relaxations of superlattices", "settings": "PAW at 520 eV. Each layer is relaxed in r²SCAN as a strained bulk crystal. Its band edges are those of a dielectric-dependent hybrid, which is PBE0 with its share of exact exchange set once to the inverse of the layer's electronic permittivity in r²SCAN. r²SCAN adds the shifts from a finer k-mesh and from spin–orbit coupling. The potentials at the atoms of an r²SCAN superlattice line up the two layers, whose middles are held while the interfaces relax, and the barriers are the mean of its two interfaces'."}, "check_against_measurements": {"summary": "The barrier for electrons was compared with 10 measured junctions of β-(Al,Ga)₂O₃ on β-Ga₂O₃ (Bhuiyan et al., 2020, 2021 and 2023; Wakabayashi et al., 2018), each a valence offset from photoemission plus measured gaps, with up to 52% Al, which was rounded to eighths. Its mean error was 0.07 eV in a value and 0.12 eV in a change between two junctions, but nine of the ten come from one laboratory and are uncertain by 0.15 to 0.2 eV, and four are on (100), which isn't offered here since its calculated value depends by up to 0.2 eV on where the alloy's cell is cut. The barrier for holes, on which the type of alignment rests, failed its check, and the face's effect, alloys with In or more Al, other substrates and the gaps are unchecked.", "properties": {"barrier for electrons": {"bar": "met", "least_change_taken_as_resolved": "0.2 eV"}}, "failed": {"barrier for holes": "an error in a change of 0.133 eV, against a bar of 0.06 and 0.125 for predicting no change"}}, "warnings": "An alloy is one small ordered cell, the interfaces are undoped, and the atoms don't vibrate. Whether a layer could be grown, or would relax its strain, separate or take another structure, is untested.", "definitions": "The barrier for electrons is the second layer's conduction edge less the first's, and that for holes is the first's valence edge less the second's. Of the four methods, the last is the result, and the only one that the check against measurements speaks of. The substrate only sets the lattice in the plane. Strain is positive under tension, against a lattice that in an alloy is interpolated linearly between calculated ones.", "barriers_from_the_first_layer_into_the_second_eV": {"r²SCAN": {"electrons": 0.662, "holes": -0.339}, "HSE06": {"electrons": 0.56, "holes": -0.312}, "dielectric-dependent hybrid": {"electrons": 0.687, "holes": -0.055}, "that hybrid with spin–orbit coupling": {"electrons": 0.687, "holes": -0.054}}, "calculated_alignment": "between straddling and staggered, as one barrier is under 0.1 eV", "layers": [{"material": "β-Ga₂O₃", "is_an_ordered_model_of_an_alloy": false, "strains_along_the_cell_vectors_in_the_plane_percent": [1.18, 0.43], "principal_strains_in_the_plane_percent": [0.43, 1.18], "strain_along_the_growth_percent": -0.67, "mean_bonds_A": {"Ga–O": 2.005, "Ga–O in tetrahedra": 1.848}, "electronic_permittivity_r2scan": 3.79, "share_of_exact_exchange": 0.264, "orbitals_of_the_edges_r2scan": {"valence": {"O 2p": 0.985, "Ga 3d": 0.011}, "conduction": {"O 2s": 0.316, "O 2p": 0.009, "Ga 4s": 0.664, "Ga 4p": 0.01}}, "gap_eV": {"r²SCAN": 2.945, "HSE06": 4.092, "dielectric-dependent hybrid": 4.956, "that hybrid with spin–orbit coupling": 4.957}, "structure_before_relaxing_A": {"symbols": ["O", "O", "O", "O", "O", "O", "O", "O", "O", "O", "O", "O", "Ga", "Ga", "Ga", "Ga", "Ga", "Ga", "Ga", "Ga"], "cell": [[14.910985, 0.0, 0.0], [0.0, 3.052, 0.0], [3.410191, 0.0, 4.668214]], "positions": [[3.319612, 0.0, 1.013003], [10.775104, 1.526, 1.013003], [13.200914, 0.0, 1.027007], [5.745422, 1.526, 1.027007], [8.299549, 0.0, 1.237077], [15.755041, 1.526, 1.237077], [10.021626, 0.0, 3.431138], [2.566134, 1.526, 3.431138], [5.120261, 0.0, 3.641207], [12.575754, 1.526, 3.641207], [15.001564, 0.0, 3.655212], [7.546071, 1.526, 3.655212], [5.090196, 0.0, 0.028009], [12.545688, 1.526, 0.028009], [13.230979, 0.0, 4.640205], [5.775487, 1.526, 4.640205], [14.88192, 0.0, 1.797263], [7.426427, 1.526, 1.797263], [3.439256, 0.0, 2.870952], [10.894748, 1.526, 2.870952]]}, "structure_after_relaxing_A": {"symbols": ["O", "O", "O", "O", "O", "O", "O", "O", "O", "O", "O", "O", "Ga", "Ga", "Ga", "Ga", "Ga", "Ga", "Ga", "Ga"], "cell": [[14.910985, 0.0, 0.0], [0.0, 3.052, 0.0], [3.447884, 0.0, 4.659259]], "positions": [[3.339613, -0.0, 1.01321], [10.795105, 1.526, 1.01321], [13.228532, -0.0, 1.014491], [5.77304, 1.526, 1.014491], [8.312776, -0.0, 1.223932], [15.768269, 1.526, 1.223932], [10.046093, -0.0, 3.435327], [2.590601, 1.526, 3.435327], [5.130337, -0.0, 3.644768], [12.585829, 1.526, 3.644768], [15.019256, -0.0, 3.646049], [7.563764, 1.526, 3.646049], [5.093203, -0.0, 0.014722], [12.548696, 1.526, 0.014722], [13.265666, -0.0, 4.644537], [5.810174, 1.526, 4.644537], [14.899636, -0.0, 1.779972], [7.444143, 1.526, 1.779972], [3.459234, 0.0, 2.879288], [10.914726, 1.526, 2.879288]]}}, {"material": "β-Al₁.₂₅In₀.₅Ga₀.₂₅O₃", "is_an_ordered_model_of_an_alloy": true, "strains_along_the_cell_vectors_in_the_plane_percent": [0.0, 0.0], "principal_strains_in_the_plane_percent": [-0.0, 0.0], "strain_along_the_growth_percent": 0.26, "mean_bonds_A": {"In–O": 2.137, "Al–O": 1.973, "Al–O in tetrahedra": 1.783, "Ga–O in tetrahedra": 1.824}, "electronic_permittivity_r2scan": 3.32, "share_of_exact_exchange": 0.301, "orbitals_of_the_edges_r2scan": {"valence": {"O 2p": 0.969, "Al 3p": 0.019}, "conduction": {"O 2s": 0.272, "O 2p": 0.116, "In 5s": 0.269, "In 5p": 0.021, "Al 3s": 0.171, "Al 3p": 0.009, "Ga 4s": 0.141}}, "gap_eV": {"r²SCAN": 3.268, "HSE06": 4.34, "dielectric-dependent hybrid": 5.588, "that hybrid with spin–orbit coupling": 5.589}, "structure_before_relaxing_A": {"symbols": ["O", "O", "O", "O", "O", "O", "O", "O", "O", "O", "O", "O", "In", "Al", "In", "Al", "Al", "Al", "Al", "Ga"], "cell": [[14.910985, 0.0, 0.0], [0.0, 3.052, 0.0], [3.428027, 0.0, 4.673569]], "positions": [[3.323482, 0.0, 1.014165], [10.778975, 1.526, 1.014165], [13.204838, 0.0, 1.028185], [5.749346, 1.526, 1.028185], [8.304276, 0.0, 1.238496], [15.759768, 1.526, 1.238496], [10.034736, 0.0, 3.435073], [2.579244, 1.526, 3.435073], [5.134173, 0.0, 3.645384], [12.589666, 1.526, 3.645384], [15.015529, 0.0, 3.659405], [7.560037, 1.526, 3.659405], [5.090303, 0.0, 0.028041], [12.545796, 1.526, 0.028041], [13.248709, 0.0, 4.645528], [5.793216, 1.526, 4.645528], [14.888787, 0.0, 1.799324], [7.433294, 1.526, 1.799324], [3.450225, 0.0, 2.874245], [10.905718, 1.526, 2.874245]]}, "structure_after_relaxing_A": {"symbols": ["O", "O", "O", "O", "O", "O", "O", "O", "O", "O", "O", "O", "In", "Al", "In", "Al", "Al", "Al", "Al", "Ga"], "cell": [[14.910985, 0.0, 0.0], [0.0, 3.052, 0.0], [3.456856, 0.0, 4.685647]], "positions": [[3.126755, 0.0, 1.108468], [11.070733, 1.526, 1.001926], [13.401462, -0.0, 0.90002], [5.794577, 1.526, 1.159229], [8.168546, 0.0, 1.376887], [15.710228, 1.526, 1.257693], [10.119675, -0.0, 3.342944], [2.660441, 1.526, 3.415926], [4.964763, 0.0, 3.773233], [12.658257, 1.526, 3.522263], [15.244, -0.0, 3.572921], [7.301443, 1.526, 3.64261], [4.990785, -0.0, 0.010569], [12.734263, 1.526, -0.047957], [13.363039, 0.0, 4.719857], [5.632019, 1.526, 4.708477], [14.962989, -0.0, 1.774624], [7.370699, 1.526, 1.864458], [3.399524, 0.0, 2.909567], [11.004213, 1.526, 2.842759]]}}], "superlattice": {"thicknesses_A": {"β-Al₁.₂₅In₀.₅Ga₀.₂₅O₃": 14.1, "β-Ga₂O₃": 14.0}, "atoms_held": [1, 4, 7, 10, 13, 16, 19, 22, 25, 28, 31, 34, 37, 40, 43, 46, 49, 52, 55, 58, 61, 64, 67, 70, 73, 76, 79, 82, 85, 88, 91, 94, 97, 100, 103, 106, 109, 112, 115, 118], "structure_before_relaxing_A": {"symbols": ["O", "O", "O", "O", "O", "O", "O", "O", "O", "O", "O", "O", "O", "O", "O", "O", "O", "O", "O", "O", "O", "O", "O", "O", "O", "O", "O", "O", "O", "O", "O", "O", "O", "O", "O", "O", "In", "In", "In", "Al", "Al", "Al", "In", "In", "In", "Al", "Al", "Al", "Al", "Al", "Al", "Al", "Al", "Al", "Al", "Al", "Al", "Ga", "Ga", "Ga", "O", "O", "O", "O", "O", "O", "O", "O", "O", "O", "O", "O", "O", "O", "O", "O", "O", "O", "O", "O", "O", "O", "O", "O", "O", "O", "O", "O", "O", "O", "O", "O", "O", "O", "O", "O", "Ga", "Ga", "Ga", "Ga", "Ga", "Ga", "Ga", "Ga", "Ga", "Ga", "Ga", "Ga", "Ga", "Ga", "Ga", "Ga", "Ga", "Ga", "Ga", "Ga", "Ga", "Ga", "Ga", "Ga"], "cell": [[14.910985, 0.0, 0.0], [0.0, 3.052, 0.0], [5.803235, 0.0, 28.034718]], "positions": [[3.126755, 0.0, 1.108468], [6.583611, 0.0, 5.794115], [10.040467, 0.0, 10.479762], [11.070733, 1.526, 1.001926], [14.527589, 1.526, 5.687573], [3.07346, 1.526, 10.37322], [13.401462, 0.0, 0.90002], [1.947333, 0.0, 5.585667], [5.404189, 0.0, 10.271314], [5.794577, 1.526, 1.159229], [9.251433, 1.526, 5.844876], [12.708289, 1.526, 10.530523], [8.168546, 0.0, 1.376887], [11.625402, 0.0, 6.062534], [15.082258, 0.0, 10.748181], [0.799243, 1.526, 1.257693], [4.256099, 1.526, 5.94334], [7.712955, 1.526, 10.628987], [10.119675, 0.0, 3.342944], [13.576531, 0.0, 8.028591], [17.033387, 0.0, 12.714238], [2.660441, 1.526, 3.415926], [6.117297, 1.526, 8.101573], [9.574153, 1.526, 12.78722], [4.964763, 0.0, 3.773233], [8.421619, 0.0, 8.45888], [11.878475, 0.0, 13.144527], [12.658257, 1.526, 3.522263], [16.115113, 1.526, 8.20791], [4.660984, 1.526, 12.893557], [15.244, 0.0, 3.572921], [3.789871, 0.0, 8.258568], [7.246727, 0.0, 12.944215], [7.301443, 1.526, 3.64261], [10.758299, 1.526, 8.328257], [14.215155, 1.526, 13.013904], [4.990785, 0.0, 0.010569], [8.447641, 0.0, 4.696216], [11.904497, 0.0, 9.381863], [18.537498, 1.526, 27.986761], [1.280134, 1.526, 4.63769], [4.73699, 1.526, 9.323337], [13.363039, 0.0, 4.719857], [16.819895, 0.0, 9.405504], [5.365766, 0.0, 14.091151], [5.632019, 1.526, 4.708477], [9.088875, 1.526, 9.394124], [12.545731, 1.526, 14.079771], [14.962989, 0.0, 1.774624], [3.50886, 0.0, 6.460271], [6.965716, 0.0, 11.145918], [7.370699, 1.526, 1.864458], [10.827555, 1.526, 6.550105], [14.284411, 1.526, 11.235752], [3.399524, 0.0, 2.909567], [6.85638, 0.0, 7.595214], [10.313236, 0.0, 12.280861], [11.004213, 1.526, 2.842759], [14.461069, 1.526, 7.528406], [3.00694, 1.526, 12.214053], [13.710181, 0.0, 15.070151], [17.158065, 0.0, 19.72941], [5.694964, 0.0, 24.388669], [6.254688, 1.526, 15.070151], [9.702572, 1.526, 19.72941], [13.150456, 1.526, 24.388669], [8.688115, 0.0, 15.071432], [12.135999, 0.0, 19.730691], [15.583883, 0.0, 24.38995], [16.143608, 1.526, 15.071432], [4.680507, 1.526, 19.730691], [8.128391, 1.526, 24.38995], [3.772359, 0.0, 15.280873], [7.220243, 0.0, 19.940132], [10.668127, 0.0, 24.599391], [11.227852, 1.526, 15.280873], [14.675736, 1.526, 19.940132], [18.12362, 1.526, 24.599391], [5.505676, 0.0, 17.492268], [8.95356, 0.0, 22.151527], [12.401444, 0.0, 26.810786], [12.961169, 1.526, 17.492268], [16.409053, 1.526, 22.151527], [19.856937, 1.526, 26.810786], [15.500905, 0.0, 17.701709], [18.948789, 0.0, 22.360968], [7.485688, 0.0, 27.020227], [8.045412, 1.526, 17.701709], [11.493296, 1.526, 22.360968], [14.94118, 1.526, 27.020227], [10.478839, 0.0, 17.70299], [13.926723, 0.0, 22.362249], [17.374607, 0.0, 27.021508], [17.934332, 1.526, 17.70299], [6.471231, 1.526, 22.362249], [9.919115, 1.526, 27.021508], [15.463771, 0.0, 14.071663], [4.00067, 0.0, 18.730922], [7.448554, 0.0, 23.390181], [8.008279, 1.526, 14.071663], [11.456163, 1.526, 18.730922], [14.904047, 1.526, 23.390181], [8.725249, 0.0, 18.701478], [12.173133, 0.0, 23.360737], [15.621017, 0.0, 28.019996], [16.180742, 1.526, 18.701478], [19.628626, 1.526, 23.360737], [8.165525, 1.526, 28.019996], [10.359219, 0.0, 15.836913], [13.807103, 0.0, 20.496172], [17.254987, 0.0, 25.155431], [17.814711, 1.526, 15.836913], [6.35161, 1.526, 20.496172], [9.799494, 1.526, 25.155431], [13.829802, 0.0, 16.936229], [17.277686, 0.0, 21.595488], [5.814585, 0.0, 26.254747], [6.374309, 1.526, 16.936229], [9.822193, 1.526, 21.595488], [13.270077, 1.526, 26.254747]]}, "structure_after_relaxing_A": {"symbols": ["O", "O", "O", "O", "O", "O", "O", "O", "O", "O", "O", "O", "O", "O", "O", "O", "O", "O", "O", "O", "O", "O", "O", "O", "O", "O", "O", "O", "O", "O", "O", "O", "O", "O", "O", "O", "In", "In", "In", "Al", "Al", "Al", "In", "In", "In", "Al", "Al", "Al", "Al", "Al", "Al", "Al", "Al", "Al", "Al", "Al", "Al", "Ga", "Ga", "Ga", "O", "O", "O", "O", "O", "O", "O", "O", "O", "O", "O", "O", "O", "O", "O", "O", "O", "O", "O", "O", "O", "O", "O", "O", "O", "O", "O", "O", "O", "O", "O", "O", "O", "O", "O", "O", "Ga", "Ga", "Ga", "Ga", "Ga", "Ga", "Ga", "Ga", "Ga", "Ga", "Ga", "Ga", "Ga", "Ga", "Ga", "Ga", "Ga", "Ga", "Ga", "Ga", "Ga", "Ga", "Ga", "Ga"], "cell": [[14.910985, 0.0, 0.0], [0.0, 3.052, 0.0], [5.803235, 0.0, 28.034718]], "positions": [[3.215698, 0.0, 1.15379], [6.583611, 0.0, 5.794115], [10.042542, -0.0, 10.467227], [10.904175, 1.526, 0.971689], [14.527589, 1.526, 5.687573], [3.036827, 1.526, 10.421005], [13.305512, -0.0, 0.964578], [1.947333, 0.0, 5.585667], [5.392051, -0.0, 10.253789], [5.922894, 1.526, 1.16406], [9.251433, 1.526, 5.844876], [12.714296, 1.526, 10.547983], [8.34731, 0.0, 1.328916], [11.625402, 0.0, 6.062534], [15.075382, -0.0, 10.710963], [0.727233, 1.526, 1.276841], [4.256099, 1.526, 5.94334], [7.711916, 1.526, 10.630314], [10.151091, 0.0, 3.401723], [13.576531, 0.0, 8.028591], [16.868425, -0.0, 12.787732], [2.662639, 1.526, 3.421224], [6.117297, 1.526, 8.101573], [9.630726, 1.526, 12.772456], [4.98177, 0.0, 3.790713], [8.421619, 0.0, 8.45888], [11.950503, 0.0, 13.077103], [12.652234, 1.526, 3.492565], [16.115113, 1.526, 8.20791], [4.558181, 1.526, 12.885885], [15.239249, 0.0, 3.585343], [3.789871, 0.0, 8.258568], [7.167525, -0.0, 12.911934], [7.343125, 1.526, 3.606727], [10.758299, 1.526, 8.328257], [14.341454, 1.526, 13.020299], [5.098135, 0.0, 0.030054], [8.447641, 0.0, 4.696216], [11.918343, 0.0, 9.379942], [18.417159, 1.526, 28.068534], [1.280134, 1.526, 4.63769], [4.721128, 1.526, 9.325017], [13.342753, -0.0, 4.713391], [16.819895, 0.0, 9.405504], [5.299984, -0.0, 14.076382], [5.650786, 1.526, 4.708361], [9.088875, 1.526, 9.394124], [12.648458, 1.526, 13.991128], [14.893231, -0.0, 1.806122], [3.50886, 0.0, 6.460271], [6.946216, -0.0, 11.108812], [7.525069, 1.526, 1.817259], [10.827555, 1.526, 6.550105], [14.310994, 1.526, 11.233293], [3.419931, 0.0, 2.951965], [6.85638, 0.0, 7.595214], [10.36434, 0.0, 12.250338], [10.976508, 1.526, 2.818118], [14.461069, 1.526, 7.528406], [2.868058, 1.526, 12.279166], [13.603767, -0.0, 15.018949], [17.158065, 0.0, 19.72941], [5.687429, 0.0, 24.399003], [6.414977, 1.526, 15.119017], [9.702572, 1.526, 19.72941], [13.168686, 1.526, 24.352408], [8.780301, 0.0, 14.995482], [12.135999, 0.0, 19.730691], [15.584334, 0.0, 24.41634], [16.009382, 1.526, 15.044116], [4.680507, 1.526, 19.730691], [8.112858, 1.526, 24.377502], [3.577888, -0.0, 15.32683], [7.220243, 0.0, 19.940132], [10.67144, 0.0, 24.621279], [11.290433, 1.526, 15.268506], [14.675736, 1.526, 19.940132], [18.110473, 1.526, 24.585107], [5.494314, -0.0, 17.465294], [8.95356, 0.0, 22.151527], [12.560529, 0.0, 26.738518], [12.972529, 1.526, 17.495059], [16.409053, 1.526, 22.151527], [19.791614, 1.526, 26.812098], [15.497134, -0.0, 17.670473], [18.948789, 0.0, 22.360968], [7.39989, -0.0, 27.097132], [8.067166, 1.526, 17.722557], [11.493296, 1.526, 22.360968], [15.023991, 1.526, 27.057012], [10.489182, 0.0, 17.692379], [13.926723, 0.0, 22.362249], [17.457666, 0.0, 27.052752], [17.912043, 1.526, 17.730189], [6.471231, 1.526, 22.362249], [9.776043, 1.526, 27.000187], [15.336575, -0.0, 14.044924], [4.00067, 0.0, 18.730922], [7.434116, -0.0, 23.390247], [8.127761, 1.526, 13.97956], [11.456163, 1.526, 18.730922], [14.916975, 1.526, 23.384128], [8.745972, 0.0, 18.711087], [12.173133, 0.0, 23.360737], [15.693267, 0.0, 28.045572], [16.165438, 1.526, 18.707752], [19.628626, 1.526, 23.360737], [8.051449, 1.526, 28.115137], [10.419711, 0.0, 15.814276], [13.807103, 0.0, 20.496172], [17.269396, 0.0, 25.192706], [17.639634, 1.526, 15.888], [6.35161, 1.526, 20.496172], [9.773064, 1.526, 25.141382], [13.813613, -0.0, 16.886377], [17.277686, 0.0, 21.595488], [5.759718, -0.0, 26.277905], [6.406583, 1.526, 16.975946], [9.822193, 1.526, 21.595488], [13.405567, 1.526, 26.196832]]}}, "run_times": ["r²SCAN relaxation of a strained layer in the DFT code, 2 runs (20 atoms): 27 to 60 s each on 16 vCPUs (Intel Xeon).", "r²SCAN bands and permittivity of a strained layer in the DFT code, 2 runs (20 atoms): 42 to 72 s each on 16 vCPUs (AMD EPYC, Intel Xeon).", "r²SCAN, HSE06, dielectric-dependent hybrid and spin–orbit levels of a strained layer in the DFT code, 2 runs (20 atoms): 50 to 51 s each on 16 vCPUs (AMD EPYC, Intel Xeon).", "r²SCAN relaxation of the superlattice (120 atoms): 118 s on 16 vCPUs (Intel Xeon)."]}